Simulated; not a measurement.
{"material": "amorphous Si₉₃Al₇ oxide", "family": "silicate glasses and oxynitrides", "design": {"base": "Si", "second": "Al", "second_percent": 7, "third": null, "third_percent": 0, "fourth": null, "fourth_percent": 0, "nitrogen": 0}, "nominal_atomic_percent": {"Al": 2.36, "O": 66.27, "Si": 31.37}, "method": "The learned potential PET-MAD-S 1.6 cooled 6 melts of about 100 atoms (starting temperature 4400 to 4500 K) at 96 to 99 K/ps, with its pressure corrected to DFT's, to 45% of their starting temperature, and then to 300 K in a few ps. r²SCAN+rVV10 then relaxed each glass's atoms and volume at 0 K. Springs kept the hot anions from pairing. So fast a quench leaves more disorder than a real glass has, and the composition may really crystallise or unmix. VASP then calculated the cells in r²SCAN+rVV10 at one k-point, without spin. A cell counts as relaxed if no force is over 0.15 eV/Å. A learned potential proposes how the ions follow a strain or a field, and directions in which it slides are pinned. That can leave one cell's modulus a fifth too high. The moduli are Voigt's averages, an upper bound. Neighbours are counted within 1.32 times the cation's usual distance to its three nearest anions, and their means are over the cations. The mean bond length averages each kind of bond's median. The formation energy is from the elements' crystals and molecules, whose runs had their own cutoff and k-meshes, with no correction. The electrons' responses are plain r²SCAN's. The spectrum is of independent electrons on a finer mesh, with the empty bands raised by HSE06's shift. Tauc's line is fitted where α is 30,000 to 200,000 per cm, and no gap is given where it ends well below the cells' lowest transitions. The index is at 633 nm, from ε∞ in a finite field, with that spectrum's dispersion.", "check_against_measurements": {"summary": "Against measurements on dense films and bulk glasses of oxides and oxynitrides, this method's mean error, and its root-mean-square error in a change, were: density 1% low and 5% (45 cases); Young's modulus 18% low and 21% (29 cases); index 1% high and 3% (34 cases); dielectric constant κ 3% low and 37% (76 cases); Tauc gap 13% low and 23% (31 cases, and 1 with no value). Over amorphous materials of all sorts, they were 1% high and 2% for 50 bond lengths, and 1% high and 13% for 53 coordination numbers. No formation energy or thermal conductivity was compared.", "properties": {"density": {"bar": "met", "least_change_taken_as_resolved": "12%"}, "Young's modulus": {"bar": "missed, with an error in a change of 21% (23% among films), against a bar of 11% and 64% for predicting no change", "least_change_taken_as_resolved": "26%"}, "refractive index": {"bar": "missed, with an error in a change of 4.1% among films, against a bar of 3.5% and 19% for predicting no change", "least_change_taken_as_resolved": "7%"}, "dielectric constant κ": {"bar": "missed, with an error in a change of 37% (45% among films), against a bar of 15% and 90% for predicting no change", "least_change_taken_as_resolved": "45%"}, "Tauc gap": {"bar": "missed, with an error in a change of 23%, against a bar of 9% and 39% for predicting no change", "least_change_taken_as_resolved": "26%"}, "mean bond length": {"bar": "missed, with an error in a change of 2.7% among films, against a bar of 2% and 22% for predicting no change", "least_change_taken_as_resolved": "4%"}, "mean coordination number": {"bar": "missed, with an error in a change of 13% (15% among films), against a bar of 10% and 69% for predicting no change", "least_change_taken_as_resolved": "17%"}}}, "density_g_per_cm3": {"mean": 2.275, "standard_error": 0.025, "cells": 6}, "youngs_modulus_gpa": {"mean": 72.177, "standard_error": 2.441, "cells": 6}, "refractive_index": {"mean": 1.484, "standard_error": 0.004, "cells": 4}, "static_dielectric_constant": {"mean": 4.019, "standard_error": 0.064, "cells": 4}, "tauc_gap_ev": {"mean": 7.493, "standard_error": 0.097, "cells": 4}, "mean_coordination": {"mean": 3.99, "standard_error": 0.006, "cells": 6}, "mean_bond_length_angstrom": {"mean": 1.628, "standard_error": 0.002, "cells": 6}, "formation_energy_ev_per_atom": {"mean": -2.965, "standard_error": 0.005, "cells": 6}, "reuss_lower_bound_on_youngs_modulus_gpa": 61.377, "neighbours": {"Al": {"O": {"number": 3.857, "median_distance_angstrom": 1.73}}, "O": {"Al": {"number": 0.136, "median_distance_angstrom": 1.73}, "Si": {"number": 1.894, "median_distance_angstrom": 1.62}}, "Si": {"O": {"number": 4.0, "median_distance_angstrom": 1.62}}}, "spectrum": {"note": "Near and below the gap it includes the defect states that so fast a quench leaves.", "photon_energy_ev": [6.5, 7.0, 7.5, 8.0, 8.5, 9.0, 9.5, 10.0, 10.5], "epsilon_2": [0.001, 0.005, 0.02, 0.065, 0.176, 0.32, 0.558, 0.807, 1.108]}, "notes_on_the_results": {"remarks": ["HSE06's highest filled and lowest empty levels at Γ, which may be a defect's, lie 6.92, 6.11, 6.46, 6.65 eV apart in the cells. It puts the six levels on each side of the gap 1.15 eV further apart, on average, than r²SCAN does.", "Tauc's line is fitted to the cells' mean r²SCAN spectrum of independent electrons, raised by that much, where α is 30,000 to 200,000 cm⁻¹. α first reaches 10,000 cm⁻¹ at 7.80 eV and 100,000 cm⁻¹ at 9.20 eV.", "The cells' own indices are 1.491, 1.490, 1.473, 1.483, and those cells' mean density is 2.309 g/cm³."]}, "run_times": ["melt and quench on the learned potential PET-MAD-S 1.6 (with VASP's single points, to correct its pressure), 6 runs (98 to 101 atoms): 4,573 to 7,019 s each on 4 vCPUs (AMD EPYC).", "r²SCAN+rVV10 relaxation in VASP, 6 runs (98 to 101 atoms): 194 to 429 s each on 16 vCPUs (AMD EPYC, Intel Xeon).", "r²SCAN response to a field in VASP, 4 runs (98 to 101 atoms): 795 to 1,609 s each on 16 vCPUs (AMD EPYC).", "r²SCAN+rVV10 force constants in VASP, 4 runs (98 to 101 atoms): 431 to 676 s each on 16 vCPUs (AMD EPYC, Intel Xeon).", "r²SCAN+rVV10 elastic constants in VASP, 6 runs (98 to 101 atoms): 704 to 1,877 s each on 16 vCPUs (AMD EPYC).", "HSE06 levels in VASP, 4 runs (98 to 101 atoms): 101 to 194 s each on 16 vCPUs (AMD EPYC, Intel Xeon).", "r²SCAN optical spectrum in VASP, 4 runs (98 to 101 atoms): 331 to 702 s each on 16 vCPUs (AMD EPYC, Intel Xeon).", "r²SCAN response to a field in VASP (again, by damped steps, as the Born charges had missed their sum rule), 3 runs (98 to 100 atoms): 1,915 to 2,421 s each on 16 vCPUs (AMD EPYC)."]}